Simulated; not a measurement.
{"formula": "SrNiF6", "space_group": "R-3m", "property": "point defect", "of": {"defect": "Sr on Ni's site"}, "method": {"name": "r²SCAN supercell at one k-point, searched from several starting structures in PBEsol, corrected for its size, and set against HSE06's band edges", "program": "VASP 6.6.1, with our DFT code for the band edges and the permittivity, and pydefect 0.10.1 for the correction"}, "notes": ["Charges from +2 to −2 were calculated, in a supercell of 72 atoms whose images lie 9.7 Å apart. There, at one mean-value k-point, away from Γ, VASP relaxed 15 defect structures with PBEsol, and then, with r²SCAN, the best at each charge that the defect held. A relaxation stops, often at its first step in the second functional, once it is predicted to gain under 4 meV more in the first or 8 meV in the second, and that gain is counted. One that runs out of steps may have up to 50 meV left. The size correction (after Kumagai and Oba) uses a static permittivity of 7.5 to 10.2 by axis.", "Each charge's spin was chosen at a k-point that splits degenerate levels, and in PBEsol unless another came close there, so a higher one may be the true one. Only the nearest neighbours are listed, so longer bonds may be left out. The host's Ni may turn high-spin beside a defect, which wasn't sought, so lower states may have been missed.", "The remaining notes are on the crystal's structure and ground state.", "The gap of a halide in r²SCAN is typically 25 to 35% too narrow, by our tests."], "caution": "Some of these results are doubtful; see the notes after them.", "values": {"stable_charges": null, "transition_levels": null}, "structure": {"cell": {"a": 7.106, "c": 6.625}, "sites": [["Sr", "3a", 0, 0, 0], ["Ni", "3b", 0, 0, 0.5], ["F", "18h", 0.115, 0.885, 0.6614]], "relaxed_in": "r²SCAN", "starting_structure": "a measured one from the Crystallography Open Database"}, "ground_state": {"method": "r²SCAN", "program": "our DFT code", "energy_above_hull_meV_per_atom": 0, "magnetic_order": "none"}, "notes_on_the_results": {"notes": ["The band edges are HSE06's, by our DFT code, 3.9 eV apart. Aligned by the mean electrostatic potential, HSE06's valence-band top lies 1.26 eV below r²SCAN's, and its conduction-band bottom 0.69 eV above r²SCAN's, whose gap is 1.98 eV with the supercell's settings. Unless it is said below, a deep level stays put while those edges move, so its depth changes by that edge's shift.", "The defect's levels aren't settled, since at a charge of 0 a run didn't finish or didn't settle, and at a charge of +2 the whole cell rearranged. Started from the same rearrangement, the perfect supercell gains nothing that matters in PBEsol, so the rearrangement is the defect's own, and reaches too far for this cell.", "The study goes on without counting those runs of the defect, so none of the numbers below is settled. That leaves no calculated state at a charge of +2, though one there may be stable. It may lie far lower, so any formation energy below may be far too high, and any charge beyond those that were calculated is a guess. As the Fermi level rises through the gap, the defect's charge goes from +1 to 0, then −1, then −2. (+1/0) lies 1.38 eV above the valence-band top and 2.56 eV below the conduction-band bottom. (0/−1) lies 1.86 eV above the valence-band top and 2.08 eV below the conduction-band bottom. (−1/−2) lies 2.35 eV above the valence-band top and 1.59 eV below the conduction-band bottom.", "At a charge of −2, it has 6 F at 2.29 Å, where Ni had 6 F at 1.77 Å. At a charge of −1, with one unpaired electron and 75% of the atoms' spin on six F, it has 6 F at 2.29 Å, where Ni had 6 F at 1.77 Å. At a charge of 0, with two unpaired electrons and 67% of the atoms' spin on six F, it has 6 F at 2.30 Å, where Ni had 6 F at 1.77 Å. At a charge of +1, with three unpaired electrons and 58% of the atoms' spin on six F, it has 6 F at 2.31 Å, where Ni had 6 F at 1.77 Å.", "Formation energy, not settled: 5.76 eV with the Fermi level in mid-gap (4.50 eV at the valence-band top and 2.21 eV at the conduction-band bottom), under the conditions of growth that favour the defect most, with chemical potentials, counted from the elements at 0 K, of −10.54 eV for Sr and −4.87 eV for Ni, in equilibrium with F₂ gas at 1000 K and 1 bar and solid SrF₂ from the Materials Project. Under the conditions that favour it least, it costs 0.57 eV more.", "At a charge of 0 the defect can capture an electron from the conduction-band bottom, which frees 2.08 eV. Its luminescence isn't settled, since its levels aren't, so these numbers are only for information. The atoms then move, by 1.8 amu^½ Å in mass-weighted distance, and give 0.51 eV to phonons, so the emission peaks at 1.57 eV. Of that relaxation, 0.38 eV is the correction for the cell's size, mostly for the ions' polarisation beyond it. The motion and its forces are only those within the cell. By the forces that set off that motion, the phonons' mean energy is 32 meV, and so the Huang–Rhys factor is 16. That makes the band 0.30 eV wide at half its height in the cold, and 0.41 eV at 300 K. The two states' parabolas cross 1.2 eV up, which is the classical barrier to capture without light. Any error in HSE06's gap passes into these energies.", "At a charge of +2, 0 and −2 at least one starting structure didn't settle, or rearranged the whole cell, and is left out.", "These further numbers aren't settled. A state at a charge of +2 isn't counted, since the whole cell rearranged. If it is counted, then by r²SCAN's own states, at +2, +1, 0, −1 and −2, the uncounted state at a charge of +2 misses being stable by 4.33 eV. A carrier in a wide orbital is counted from its band edge there, and moves with it from r²SCAN to HSE06. The energy of so spread a hole depends on the cell. At its one k-point, the perfect crystal's highest filled level lies 0.03 eV below the valence-band top.", "The remaining notes are on the crystal's structure and ground state.", "An estimate puts this formula's other structure higher. It rests on a stored DFT result in our DFT code's r²SCAN."], "on_the_method": {"known_error": "This sort of defect wasn't checked systematically, but donors' levels deeper than 0.1 eV were 0.4 eV from measured ones on average, and anion vacancies' 0.6 eV; formation energies were 0.5 eV off for Schottky and Frenkel pairs, nearly all in halides, and a like calculation of neutral oxygen vacancies was 0.8 eV off."}}, "run_times": {"this_property": ["Our DFT code, r²SCAN single point (8 atoms, 100 k-points): 7 s on 4 vCPUs (AMD EPYC).", "Our DFT code, HSE06 single point with band energies (8 atoms, 5×5×5 k-mesh, bands at 3 k-points): 30 s on 16 vCPUs (AMD EPYC).", "Our DFT code, r²SCAN single point with band energies (8 atoms, 176 k-points, bands at 4 k-points): 6 s on 4 vCPUs (AMD EPYC).", "Our DFT code, r²SCAN DFPT Γ-point phonons, permittivity and Born charges with their ground state (8 atoms, 160 k-points, further k-points of its own for the field's response): 22 s on 16 vCPUs (AMD EPYC).", "pydefect, finite-size charge corrections, 20 runs: 2 to 6 s each on 4 vCPUs (AMD EPYC), summing to 65 s.", "Its runs, timed or not, include those on the perfect crystal, and any on an element, but not those behind its hull of competing phases."]}}